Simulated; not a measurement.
{"formula": "Fe2VGa", "space_group": "Fm-3m", "property": "plasma frequency and Fermi velocity", "method": {"name": "r²SCAN", "program": "The DFT code and BoltzTraP2 26.3.1", "known_error": "In our tests on 28 metals, its plasma frequencies missed the measured ones by 13% in the median and were mostly too high, most of all in the magnets Fe and FeSn, at 1.7 and 2.6 times the measured."}, "notes": ["BoltzTraP2 interpolated the bands from 486 irreducible k-points. The sums over the Fermi surface are at 300 K, without spin–orbit coupling, averaged over magnetic domains. The plasma frequency is Drude's, unscreened. All electrons are taken to have one mean free path λ, which isn't calculated. Correlations that make electrons heavier are left out.", "These are the figures of the magnetic order that is given, and can change much with that order.", "The remaining notes are on the crystal's structure and ground state.", "r²SCAN puts the magnetic metals Cr, Fe and Co too low in energy beside many of their compounds, so one that has been made can seem unstable, most of all where that element is among its competing phases.", "r²SCAN can give a metal moments that are too large, or that the real one lacks, and can choose the wrong order."], "caution": "The crystal's structure or ground state is in some doubt; see the notes after the results.", "values": {"plasma_frequency_eV": 3.12, "rms_fermi_velocity_1e5_m_per_s": 3.63, "resistivity_times_mean_free_path_1e-16_ohm_m2": 19.4}, "structure": {"cell": {"a": 5.794}, "sites": [["Fe", "8c", 0.25, 0.25, 0.25], ["V", "4a", 0, 0, 0], ["Ga", "4b", 0.5, 0.5, 0.5]], "relaxed_in": "r²SCAN", "starting_structure": "a calculated one from the Materials Project"}, "ground_state": {"method": "r²SCAN", "program": "dft", "energy_above_hull_meV_per_atom": 18, "magnetic_order": "antiferromagnetic"}, "notes_on_the_results": {"notes": ["The remaining notes are on the crystal's structure and ground state.", "In its magnetic order, a distortion strains the crystal by up to 0.8%, which is averaged out in the structure that is given."]}, "run_times": {"this_property": ["r²SCAN single point with band energies, 5 runs (8 atoms, 864 k-points, spin-polarised): from 26 s (bands at 320 k-points) to 63 s (bands at 486 k-points) on 16 vCPUs (AMD EPYC), summing to 3.3 min.", "BoltzTraP2, band interpolation and Boltzmann transport, 3 runs (8 atoms, 10 bands): from 5 s (84 irreducible k-points) to 8 s (486 irreducible k-points) on 4 vCPUs (AMD EPYC), summing to 19 s.", "Together these used 54 vCPU-minutes."]}}